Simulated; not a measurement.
{"title": "A matched pair for the selective deposition of Mo: MoOF₄, with Hacac as the inhibitor, on TiN(100) and on SiO₂", "precursor": "MoOF₄ [tetrafluorooxomolybdenum]", "inhibitor": "Hacac [acetylacetone (enol)]", "co-reactant": "H₂ [hydrogen]", "series": ["Selective deposition: each precursor, after Hacac [acetylacetone (enol)], on two surfaces. The first is bare TiN(100), and the second is amorphous SiO₂ with 4.1 OH per nm²", "Selective deposition: MoOF₄ [tetrafluorooxomolybdenum], after each inhibitor, on two surfaces. The first is bare TiN(100), and the second is amorphous SiO₂ with 4.1 OH per nm²"], "method": "Plane-wave PAW DFT, on periodic slabs. Learned potentials quenched any glass and proposed the poses and paths, and r²SCAN+rVV10 refined the lowest, so it gives the structures, bond lengths and charges. The other functionals' energies are single points on those structures, with hybrids only where the slab has a gap. A lower pose or path may exist, and only a few sorts of first reaction were searched. On a layer those were up to three sorts at what is left of the surface, and one attack on the inhibitor.", "known_errors": "Such calculations failed our test of whether they predict a measured selectivity. A kinetic rule, which we fixed beforehand, turned their energies into a call of growth on one surface, on the other, or with no selectivity. It was right for 22 of 50 published cases (44%), where always saying “no selectivity” is right for 25. Of the 25 selective cases it got 6 and had 3 backwards, and it called 9 of the other 25 selective. Where all the functionals agreed it was right for 19 of 38. On 24 further cases it got 11, as does that same guess. This tests the slabs, the energies and that rule together, and says nothing of any one energy's accuracy. The simpler comparisons of rates that are given here weren't tested themselves, and neither they nor the methods' agreement should be read as a forecast of whether or where a film grows. Each surface is one small, ideal patch, which is taken to stay as it is. A rate is that of the most reactive site that was found, however scarce, so a face with few such sites can seem as reactive as one with many. Steps, grain boundaries, dirt, later reactions, the precursor's decomposition in the gas and the growth of nuclei are left out, so a ratio of first steps' rates isn't a film's selectivity. This method's transition states missed our check against measurements: r²SCAN+rVV10 put 18 of 19, mostly of small molecules on silicon and metals, lower against the gas than experiments do, and was off by 0.38 eV on average (76% of their mean size, or 3.7 decades in a rate at 250 °C), and rev-vdW-DF2 by 0.30 eV (59%). A second check judged r²SCAN+rVV10's mean errors by pass marks that we fixed beforehand. Its measurements are mostly of small molecules, and its desorptions mostly of weakly bound ones, near 200 K. The 55 free-energy barriers to desorption from metals were 22% off, mostly too high, which passes, but is no better than guessing one value for all (rev-vdW-DF2 was 30% off, mostly too low, and misses). Without Au and Ag r²SCAN+rVV10's error is 32%, which would miss. The 31 on bare oxides and graphite were 18% off, which passes (rev-vdW-DF2 was 29% off, and misses). The 20 prefactors of desorption were 1.5 decades off, mostly too high, which only just passes, but is no better than guessing one value for all. The 16 free-energy barriers to a first reaction on metals were 26% off, mostly too low, which misses (rev-vdW-DF2 was 26% off, mostly too low, and misses). The 14 free-energy barriers to a layer's decomposition on metals were 51% off, mostly too high, which misses, and is no better than guessing one value for all (rev-vdW-DF2 was 50% off, and misses). The worst was four times too high, in a perfect layer that left its fragments no free site, and 3 more layers gave no value. The 10 chances that a precursor reacts at a collision were 4.2 decades off, too high in 8, which misses, and is no better than guessing one value for all (rev-vdW-DF2 was 4.0 decades off, too high in 8, and misses). About half of those references are our estimates from the dose that saturates a face, whereas the calculation is for its best site. The 12 chances that H₂ or CH₄ reacts at a collision with a metal were 1.6 decades off, too high in 12, which passes (rev-vdW-DF2 was 1.0 decades off, too high in 10, and passes). The 43 full layers' densities were 27% off, which misses. On metals the outcome was right for 42 of 43 molecules that react on heating, and 18 of 27 that leave whole, which misses. Another 5 of its slowest cases hadn't ended. No rate was checked for a precursor of Mo, Ru or Hf, on a native oxide, or for any precursor on a layer. The SiO₂ slab isn't in its lowest form. The values here count from the slab as it was prepared, unless they say otherwise.", "definitions": "Energies are electronic ones, in eV, with no zero-point term. A binding energy, a top and a reaction energy count from the surface and the molecule apart, and are negative where they lie lower. A reaction's top is its highest saddle, or what stands in for one, and its products may lie higher still. Its barrier is that top above the whole molecule's bound state, as it's given. No barrier was searched between that state and the gas or a path's start, so the desorption barrier is taken as the binding's size. A reaction's values are those of the site where its path was followed, and its product may lie lower at another. A table of the fastest reaction's rates takes each method's own fastest at each temperature. But on a layer each reaction's way in from the gas was followed too, and gives the top where it's the harder step. A layer's loss counts from the intact layer, with any co-reactant apart. It's that of one of the better-held molecules, so a weaker one may go sooner, and the last ones later. A method that has no value for it is given r²SCAN+rVV10's in the fates. Those and the uptakes are a freshly dosed layer's, before any co-reactant. A star marks what is bound to the surface, and ·H a molecule or ligand that has taken up a hydrogen.", "rates": {"about": "Rates are by transition-state theory, from each named method's energies on r²SCAN+rVV10's structures, with a value for each temperature. The spread is the range of the methods' logarithms. rev-vdW-DF2 and optB88-vdW are close kin, so their agreement shows little. Gases are ideal, with their translation, rigid rotation, symmetry number and spin. Calculated vibrations are r²SCAN+rVV10's harmonic ones, of the whole molecule and of the surface's light atoms that it engages. A small imaginary one counts as real, and any under 50 cm⁻¹ is raised to that. Vibrations from the clean face are r²SCAN+rVV10's harmonic ones for the same sort of state without the inhibitor, so they leave out any entropy that crowding takes. Estimated vibrations come from a rule of ours, which turns a gas's rigid motions into soft vibrations and is fitted to calculated ones, so their prefactors are only typical ones. On 919 calculated states, most of them outside that fit, it misses the free energy's thermal part by 12% on average (about 13-fold in a rate at 280 °C), and by far more with bulky ligands, so it's shifted to match a like calculated state where there is one. Every site is taken to cover 0.2 nm², to match the calculated one, to ignore its neighbours and to trap each molecule that strikes it while it's empty. Desorption follows from that by detailed balance. “At once” marks a constant over kT/h, about 10¹³ s⁻¹, where this theory fails and no spread is given. A reaction's rate is how fast an unreacted site is converted for good, if that were its only reaction. A product can fall back until its by-product leaves, or until a further step uses it up, which is assumed to take a second. Only the time that a site spends unreacted is counted, so a rate can exceed that step's. A layer's group that leaves as a molecule counts as lost only once it's in the gas. An H atom that splits off an arriving molecule on a metal is assumed not to return. The rate includes the wait for a molecule, so it can't exceed the collisions, and methods that all reach that limit may still differ on the barrier. Tunnelling, other conformers and a weakly bound molecule's free gliding are left out, so the spread isn't the whole error. These are single steps on an ideal face, and not rates of growth.", "celsius": [250, 400, 550], "pressures_Pa": {"precursor": 10, "inhibitor": 100, "co-reactant": 100}}, "surfaces": {"TiN(100)": {"is": "bare TiN(100)", "work_function_eV": {"r²SCAN+rVV10": 2.79}}, "SiO₂": {"is": "amorphous SiO₂ with 4.1 OH per nm²", "note": "This is one patch of 1.5 nm² of one glass, whose sites differ from each other and from other patches'. It has strained small rings, and hollows about 5 Å deep.", "slab's_band_edges_from_the_vacuum_eV": {"r²SCAN+rVV10": {"highest_filled": -8.15, "lowest_empty": -1.93}, "HSE06-D3(BJ)": {"highest_filled": -9.09, "lowest_empty": -1.75}}}}, "precursor_on_the_clean_surfaces": {"TiN(100)": {"cell": "1.16 nm², 104 atoms before the gas, 3×3 k-points and 570 eV", "whole_molecule": {"held_by": "1 bond between its O and the face's Ti, 3 bonds between its F and the face's Ti and 1 bond between its Mo and the face's N", "shortest_distances_Å": {"its O to the face's Ti": 1.79, "its F to the face's Ti": 1.99, "its Mo to the face's N": 2.11}, "its_most_stretched_bond": "Mo–O, by 18%", "bader_charge_of_the_bound_molecule_e": -1.66, "binding_energy_eV": {"r²SCAN+rVV10": -5.26, "rev-vdW-DF2": -4.16, "optB88-vdW": -4.47, "spread": "1.10 eV (21%)"}, "vibrations": "calculated", "desorption": {"log10_prefactor_per_second_at_400_C": 17.7, "log10_rate_constant_per_second": {"r²SCAN+rVV10": [-31.9, -20.8, -13.8], "rev-vdW-DF2": [-21.3, -12.6, -7.1], "optB88-vdW": [-24.3, -14.9, -9.0], "spread": [10.6, 8.2, 6.7]}}}, "fastest_reaction_by_r²SCAN+rVV10_at_400_C": {"equation": "MoOF₄ → MoOF₃* + F*", "doubts": ["Some of these results are doubtful; see the notes after them."], "sort": "scission of its Mo–F bond", "lengths_at_its_top_Å": {"Mo–F, parting": 2.92}, "bader_charge_of_the_gas's_atoms_at_its_end_e": -2.04, "reaction_energy_eV": {"r²SCAN+rVV10": -5.47, "rev-vdW-DF2": -4.56, "optB88-vdW": -4.87, "spread": "0.91 eV (17%)"}, "vibrations": "calculated", "log10_prefactor_per_second_at_400_C": 12.5, "notes_on_the_results": {"doubts": ["By r²SCAN+rVV10 at 400 °C its product mostly falls back, so its rate rests on the assumed further step, and would be higher if that is quicker."]}}, "other_reactions": [{"equation": "MoOF₄ → MoF₄* + O*", "r²SCAN+rVV10": {"reaction_energy_eV": -4.52}, "notes_on_the_results": {"doubts": ["At 400 °C its product mostly falls back."]}}]}, "SiO₂": {"cell": "1.45 nm², 101 atoms before the gas, 1×1 k-points and 570 eV", "whole_molecule": {"held_by": "1 bond between its Mo and the face's O and 1 hydrogen bond between its F and the face's H", "shortest_distances_Å": {"its Mo to the face's O": 2.35, "its F to the face's H": 1.87}, "its_most_stretched_bond": "Mo–F, by 3%", "bader_charge_of_the_bound_molecule_e": -0.07, "binding_energy_eV": {"r²SCAN+rVV10": -1.06, "rev-vdW-DF2": -0.86, "optB88-vdW": -0.98, "HSE06-D3(BJ)": -0.99, "ωB97M-V": -1.02, "spread": "0.20 eV (19%)"}, "vibrations": "calculated", "desorption": {"log10_prefactor_per_second_at_400_C": 17.1, "log10_rate_constant_per_second": {"r²SCAN+rVV10": [10.2, 11.4], "rev-vdW-DF2": [10.1, 11.7, 12.7], "optB88-vdW": [8.9, 10.7, 11.9], "HSE06-D3(BJ)": [8.8, 10.7, 11.8], "ωB97M-V": [8.5, 10.4, 11.6]}}}, "fastest_reaction_by_r²SCAN+rVV10_at_400_C": {"equation": "O–H* + MoOF₄ → O–MoOF₃* + HF", "sort": "exchange of its F with the face's O–H", "lengths_at_its_top_Å": {"O–H, parting": 1.03, "H–F, forming": 1.41, "Mo–O, forming": 2.06}, "reaction_energy_with_the_by_product_in_the_gas_eV": {"r²SCAN+rVV10": -0.51, "rev-vdW-DF2": -0.34, "optB88-vdW": -0.46, "HSE06-D3(BJ)": -0.55, "ωB97M-V": -0.55, "spread": "0.21 eV (41%)"}, "desorption_barrier_of_the_by_product_eV": {"r²SCAN+rVV10": 0.29, "rev-vdW-DF2": 0.25, "optB88-vdW": 0.25, "HSE06-D3(BJ)": 0.2, "ωB97M-V": 0.18, "spread": "0.11 eV (38%)"}, "vibrations": "calculated", "log10_prefactor_per_second_at_400_C": 12.5}, "other_reactions": [{"equation": "O–H* + MoOF₄ → O–MoF₄(OH)*", "r²SCAN+rVV10": {"reaction_energy_eV": -0.4}, "notes_on_the_results": {"doubts": ["At 400 °C its product mostly falls back."]}}, {"equation": "MoOF₄ → MoOF₃* + F*, opening one of the face's Si–O bonds", "r²SCAN+rVV10": {"reaction_energy_eV": -1.48}, "notes_on_the_results": {"doubts": ["At 400 °C its product mostly falls back."]}}]}}, "inhibitor_on_the_clean_surfaces": {"TiN(100)": {"cell": "1.16 nm², 104 atoms before the gas, 3×3 k-points and 540 eV", "whole_molecule": {"held_by": "2 bonds between its O and the face's Ti and 1 bond between its C and the face's Ti", "shortest_distances_Å": {"its O to the face's Ti": 1.99, "its C to the face's Ti": 2.27}, "its_most_stretched_bond": "C–O, by 14%", "bader_charge_of_the_bound_molecule_e": -1.17, "binding_energy_eV": {"r²SCAN+rVV10": -2.19, "rev-vdW-DF2": -1.7, "optB88-vdW": -1.95, "spread": "0.49 eV (22%)"}, "vibrations": "calculated", "desorption": {"log10_prefactor_per_second_at_400_C": 19.6, "log10_rate_constant_per_second": {"r²SCAN+rVV10": [-0.6, 4.0], "rev-vdW-DF2": [4.1, 7.6, 9.7], "optB88-vdW": [1.8, 5.8, 8.3]}}}, "fastest_reaction_by_r²SCAN+rVV10_at_400_C": {"equation": "Hacac → acac* + H*, by O–H scission, with the H going to the face's N", "doubts": ["Some of these results are doubtful; see the notes after them."], "sort": "scission of its O–H bond at the face's N", "lengths_at_its_top_Å": {"O–H, parting": 1.14, "H–N, forming": 1.37}, "bader_charge_of_the_gas's_atoms_at_its_end_e": -0.5, "barrier_eV": {"r²SCAN+rVV10": 0.93, "rev-vdW-DF2": 0.78, "optB88-vdW": 0.86, "spread": "0.15 eV (16%)"}, "top_eV": {"r²SCAN+rVV10": -1.26, "rev-vdW-DF2": -0.92, "optB88-vdW": -1.09, "spread": "0.34 eV (27%)"}, "vibrations": "calculated", "log10_prefactor_per_second_at_400_C": 14.4, "notes_on_the_results": {"doubts": ["By r²SCAN+rVV10 at 400 °C its H could return within a second, so its rate holds only if that H is carried off."]}}, "other_reactions": [{"equation": "Hacac → C₅H₇O₂* + H*, by C–H scission, with the H going to the face's N", "r²SCAN+rVV10": {"top_eV": -0.69}, "notes_on_the_results": {"doubts": ["At 400 °C its product mostly falls back."]}}]}, "SiO₂": {"cell": "1.45 nm², 101 atoms before the gas, 1×1 k-points and 540 eV", "whole_molecule": {"held_by": "1 hydrogen bond between its O and the face's H", "shortest_distances_Å": {"its O to the face's H": 1.67}, "bader_charge_of_the_bound_molecule_e": 0.05, "binding_energy_eV": {"r²SCAN+rVV10": -1.15, "rev-vdW-DF2": -1.07, "optB88-vdW": -1.32, "HSE06-D3(BJ)": -1.18, "ωB97M-V": -1.15, "spread": "0.25 eV (22%)"}, "vibrations": "calculated", "desorption": {"log10_prefactor_per_second_at_400_C": 17.9, "log10_rate_constant_per_second": {"r²SCAN+rVV10": [7.9, 10.2, 11.5], "rev-vdW-DF2": [8.7, 10.8, 12.1], "optB88-vdW": [6.3, 8.9, 10.5], "HSE06-D3(BJ)": [7.6, 9.9, 11.4], "ωB97M-V": [7.9, 10.2, 11.6], "spread": [2.4, 1.9, 1.6]}}}, "fastest_reaction_by_r²SCAN+rVV10_at_400_C": {"equation": "OH* + Hacac → acac* + H₂O", "doubts": ["Some of these results are doubtful; see the notes after them."], "sort": "condensation of its O–H with the face's O–H group", "lengths_at_its_top_Å": {"O–H, parting": 1.37, "Si–O, parting": 1.82, "H–O, forming": 1.07, "Si–O, forming": 1.77}, "barrier_eV": {"r²SCAN+rVV10": 1.35, "rev-vdW-DF2": 1.36, "optB88-vdW": 1.5, "HSE06-D3(BJ)": 1.45, "ωB97M-V": 1.43, "spread": "0.15 eV (11%)"}, "top_eV": {"r²SCAN+rVV10": 0.2, "rev-vdW-DF2": 0.3, "optB88-vdW": 0.18, "HSE06-D3(BJ)": 0.27, "ωB97M-V": 0.28, "spread": "0.12 eV (60%)"}, "desorption_barrier_of_the_by_product_eV": {"r²SCAN+rVV10": 0.53, "rev-vdW-DF2": 0.36, "optB88-vdW": 0.45, "HSE06-D3(BJ)": 0.33, "ωB97M-V": 0.49, "spread": "0.20 eV (38%)"}, "vibrations": "calculated", "log10_prefactor_per_second_at_400_C": 11.8, "notes_on_the_results": {"doubts": ["A stretch of its way has no located saddle, and a higher one may lie there."]}}, "other_reactions": [{"equation": "Hacac → acac* + H*, by O–H scission, opening one of the face's Si–O bonds", "r²SCAN+rVV10": {"top_eV": 0.27}, "notes_on_the_results": {"doubts": ["At 400 °C its product mostly falls back."]}}]}}, "inhibitor_layers": {"TiN(100)": {"form": "a layer of C₅H₇O₂ from Hacac, held by O–Ti bonds (Hacac → C₅H₇O₂* + ½ H₂)", "doubts": ["Some of these results are doubtful; see the notes after them."], "molecules_in_the_cell": 6, "molecules_per_nm2": 3.4, "height_Å": 5.0, "bonds_to_the_face": {"O–Ti": {"for_each_molecule": 2.0, "mean_Å": 1.98}}, "share_of_the_face_hidden_from_above": 0.95, "widest_opening_from_above_Å": 0.7, "energy_of_adding_the_first_eV": {"r²SCAN+rVV10": -2.22, "rev-vdW-DF2": -1.87, "optB88-vdW": -2.12, "spread": "0.35 eV (16%)"}, "loss_by_H₂": {"equation": "C₅H₇O₂* + H₂ → Hacac + H*", "top_eV": {"r²SCAN+rVV10": 0.98, "rev-vdW-DF2": 1.19, "optB88-vdW": 1.18, "spread": "0.21 eV (21%)"}, "reaction_energy_with_the_by_product_in_the_gas_eV": {"r²SCAN+rVV10": 2.23, "rev-vdW-DF2": 1.91, "optB88-vdW": 2.25, "spread": "0.34 eV (15%)"}, "vibrations": "calculated", "log10_rate_per_molecule_per_second": {"r²SCAN+rVV10": [-11.6, -4.0], "rev-vdW-DF2": [-9.2, -6.4, -4.7], "optB88-vdW": [-11.8, -7.1, -4.7]}}, "notes_on_the_results": {"doubts": ["The program warned of the cell with 3 molecules (density in vacuum).", "The program warned of the cell with 4 molecules (density in vacuum).", "The program warned of the cell with 5 molecules (density in vacuum).", "The program warned of the cell with 7 molecules (density in vacuum).", "The program warned of the layer with a hole (density in vacuum)."]}}, "SiO₂": {"doubts": ["Some of these results are doubtful; see the notes after them."], "molecules_in_the_cell": 1, "molecules_per_nm2": 0.7, "height_Å": 4.3, "bonds_to_the_face": {"O–Si": {"for_each_molecule": 2.0, "mean_Å": 1.82}}, "hydrogen_bonds": {"the face's O–H to its O": {"for_each_molecule": 1.0, "mean_Å": 1.97}}, "share_of_the_face_hidden_from_above": 0.24, "widest_opening_from_above_Å": 8.0, "face's_protons_left_in_the_cell": {"O–H": 7}, "energy_of_adding_the_first_eV": {"r²SCAN+rVV10": -1.19, "rev-vdW-DF2": -1.0, "optB88-vdW": -1.19, "HSE06-D3(BJ)": -1.16, "ωB97M-V": -1.25, "spread": "0.25 eV (21%)"}, "notes_on_the_results": {"doubts": ["By r²SCAN+rVV10 this form wouldn't be taken up in 100 s at 100 Pa and then stay for a second, between 100 and 300 °C, so the layer may not form.", "The layer that we call full hides 24% of the face, not counting the face's own groups, and has an opening 8.0 Å wide. One more molecule can be added, and only our criterion on its energy stops the layer there."]}}}, "precursor_on_a_full_layer": {"TiN(100)": {"cell": "1.78 nm², with 244 atoms in the slab and its layer, 2×2 k-points and a cutoff of 570 eV", "doubts": ["Some of these results are doubtful; see the notes after them."], "not_searched": ["The clean face's reaction MoOF₄ → MoF₄* + O* wasn't searched here."], "whole_molecule": {"held_by": "the charge that it has traded with the surface, with no bond or hydrogen bond, going by distances", "shortest_distances_Å": {"its F to an inhibitor's H": 2.15}, "height_of_its_Mo_above_the_undisturbed_layer's_highest_heavy_atom_Å": 2.6, "bader_charge_of_the_bound_molecule_e": -0.9, "binding_energy_eV": {"r²SCAN+rVV10": -1.86, "rev-vdW-DF2": -1.43, "optB88-vdW": -1.66, "spread": "0.43 eV (23%)"}, "vibrations": "estimated", "desorption": {"log10_prefactor_per_second_at_400_C": 15.9, "log10_rate_constant_per_second": {"r²SCAN+rVV10": [-0.6, 3.1], "rev-vdW-DF2": [3.5, 6.3, 8.0], "optB88-vdW": [1.3, 4.6, 6.6]}}}, "fastest_reaction_by_r²SCAN+rVV10_at_400_C": {"equation": "MoOF₄ → MoOF₃* + F*", "doubts": ["Some of these results are doubtful; see the notes after them."], "sort": "scission of its Mo–F bond", "lengths_at_its_top_Å": {"Mo–F, parting": 2.59}, "barrier_eV": {"r²SCAN+rVV10": 1.45, "rev-vdW-DF2": 1.78, "optB88-vdW": 1.7, "spread": "0.33 eV (23%)"}, "top_eV": {"r²SCAN+rVV10": -0.4, "rev-vdW-DF2": 0.35, "optB88-vdW": 0.03, "spread": "0.75 eV (188%)"}, "reaction_energy_eV": {"r²SCAN+rVV10": -1.56, "rev-vdW-DF2": -1.05, "optB88-vdW": -1.32, "spread": "0.51 eV (33%)"}, "vibrations": "from the clean face and estimated", "log10_prefactor_per_second_at_400_C": 10.8, "notes_on_the_results": {"doubts": ["By r²SCAN+rVV10 at 400 °C its product mostly falls back, so its rate rests on the assumed further step, and would be higher if that is quicker."]}}, "note_on_the_rates": "They take the molecule to wait as the bound ion, whose coverage isn't known. An empty site's rate, which is an upper limit, has a log10 of -3.2 at 400 °C in r²SCAN+rVV10.", "log10_rate_of_the_fastest_reaction_per_site_per_second": {"r²SCAN+rVV10": [-4.8], "rev-vdW-DF2": [-6.3, -7.0, -8.3], "optB88-vdW": [-5.6, -6.6]}, "other_reactions": [{"equation": "[C₅H₇O₂]* + MoOF₄ → F* + [C₅H₇O₂]MoOF₃*, where the inhibitor's group is in square brackets", "r²SCAN+rVV10": {"top_eV": -0.39, "reaction_energy_eV": -1.2}, "notes_on_the_results": {"doubts": ["At 400 °C its product mostly falls back."]}}], "notes_on_the_results": {"doubts": ["The bound precursor is partly or wholly an ion, with no bond to the face or the layer. Such ions repel, so this binding holds only for about one to a cell, and doesn't show that they would fill the sites. No hybrid checked that transfer of charge, which semilocal functionals tend to overstate."]}}, "SiO₂": "It wasn't calculated, since this layer isn't shown to stay at any of these temperatures, by any of the methods."}, "precursor_on_a_layer_with_one_molecule_missing": {"TiN(100)": {"cell": "1.78 nm², with 230 atoms in the slab and its layer, 2×2 k-points and a cutoff of 570 eV", "not_searched": ["No further reaction was searched, since in the learned potential the precursor reacts freely with the face itself."], "whole_molecule": {"held_by": "bonding of its O to the face's Ti, bonding of its F to the face's Ti, bonding of its Mo to the face's N and bonding of its Mo to an inhibitor's O", "shortest_distances_Å": {"its F to the face's Ti": 1.98, "its O to the face's Ti": 1.81}, "height_of_its_Mo_above_the_undisturbed_layer's_highest_heavy_atom_Å": -2.1, "bader_charge_of_the_bound_molecule_e": -1.66, "binding_energy_eV": {"r²SCAN+rVV10": -3.64, "rev-vdW-DF2": -2.81, "optB88-vdW": -3.18, "spread": "0.83 eV (23%)"}, "vibrations": "estimated", "desorption": {"log10_prefactor_per_second_at_400_C": 18.4, "log10_rate_constant_per_second": {"r²SCAN+rVV10": [-16.1, -8.4, -3.5], "rev-vdW-DF2": [-8.2, 1.5], "optB88-vdW": [-11.6, -4.9, -0.7]}}}, "fastest_reaction_by_r²SCAN+rVV10_at_400_C": {"equation": "MoOF₄ → MoOF₃* + F*", "sort": "scission of its Mo–F bond", "lengths_at_its_top_Å": {"Mo–F, parting": 2.52}, "barrier_eV": {"r²SCAN+rVV10": 0.09, "rev-vdW-DF2": 0.13, "optB88-vdW": 0.1, "spread": "0.04 eV"}, "top_eV": {"r²SCAN+rVV10": -3.55, "rev-vdW-DF2": -2.68, "optB88-vdW": -3.07, "spread": "0.87 eV (25%)"}, "reaction_energy_eV": {"r²SCAN+rVV10": -5.45, "rev-vdW-DF2": -4.57, "optB88-vdW": -4.94, "spread": "0.88 eV (16%)"}, "vibrations": "from the clean face and estimated", "log10_prefactor_per_second_at_400_C": 13.2}, "log10_rate_of_the_fastest_reaction_per_site_per_second": {"r²SCAN+rVV10": [4.1], "rev-vdW-DF2": [4.1], "optB88-vdW": [4.1]}}, "SiO₂": "It wasn't calculated, since this layer isn't shown to stay at any of these temperatures, by any of the methods."}, "comparison": {"about": "These are calculated steps on ideal slabs, and no forecast of whether or where a film grows, even where the methods agree. A rule that we built on such steps called 22 of 50 published cases of selective deposition rightly (44%), where always saying “no selectivity” gets 25. What follows comes from the same states as the rates above. The precursor's uptake is how often an empty site gains it for at least a second. Where the bound molecule stays that long, every collision is assumed to count, less any that a calculated saddle before that state turns back. Otherwise it's the collisions times the chance of its likeliest reaction that leaves its central atom there. It has a range where a product can fall back or carry that atom off, or where the whole molecule, if it ignored its neighbours, would fill most sites but leaves within a second, as the further step that uses that state up takes a second or no time. Where r²SCAN+rVV10 has a by-product leave within that second, its calculated exit is the further step, and gives no range. By our own criterion the inhibitor stays where a lone molecule takes the layer's form within 100 s at 100 Pa, and then can't return to the gas within a second. A form that loses an H to a metal, or an acidic one to a bare metallic nitride's N or a metal's adsorbed O (whose hop to the metal is assumed), stays instead unless it's over 0.2 eV uphill in free energy, with that H adsorbed or gone as H₂ at 0.1 Pa, and always where we lack the H's energy. The layer is then taken to be complete, unless heat removes one of its molecules, or takes one over the top of a scission on a metal (other than a β hydrogen's), within a second, which may only thin it, and the precursor then has no rate. Nor has it where a form that wouldn't last crosses such a top, or loses one of two fragments other than H, sooner than it returns to the gas. Otherwise, where no form stays the surface is taken to be clean, though a few molecules may still break there, and where only another form does, whose layer wasn't calculated, the precursor has no rate. A layer is full by our own cut-off on what a further molecule gains, and a missing molecule's site is as it was before the inhibitor came. Further bonds, cross-links and reactions of a molecule's leftover ligands are left out, and only a few sorts of loss were searched. A form that has given off a by-product is assumed not to return, though on a hydroxylated oxide it might, by taking a neighbouring OH's proton.", "the_inhibitor's_fate": {"TiN(100)": {"note": "These leave out its decomposition, which has no calculated rate.", "r²SCAN+rVV10": ["stays unless it decomposes", "stays unless it decomposes", "stays unless it decomposes"], "rev-vdW-DF2": ["stays unless it decomposes", "stays unless it decomposes", "stays unless it decomposes"], "optB88-vdW": ["stays unless it decomposes", "stays unless it decomposes", "stays unless it decomposes"]}, "SiO₂": {"r²SCAN+rVV10": ["doesn't stay", "doesn't stay", "doesn't stay"], "rev-vdW-DF2": ["doesn't stay", "doesn't stay", "doesn't stay"], "optB88-vdW": ["doesn't stay", "doesn't stay", "doesn't stay"], "HSE06-D3(BJ)": ["doesn't stay", "doesn't stay", "doesn't stay"], "ωB97M-V": ["reacts too slowly to stay", "doesn't stay", "doesn't stay"]}}, "log10_of_the_precursor's_uptake_on_TiN(100)_over_that_on_SiO₂": {"without the inhibitor": {"r²SCAN+rVV10": [0.0], "rev-vdW-DF2": [0.7, 1.5, 2.1], "optB88-vdW": [0.1, 0.8, 1.5]}}, "at_400_C": {"the inhibitor": "By r²SCAN+rVV10, on TiN(100) the inhibitor stays unless it decomposes, and on SiO₂ it doesn't stay. On TiN(100) the layer's form lasts only if the H that it loses is carried off. On TiN(100) no rate is given for the layer's loss by heat. On SiO₂ the inhibitor would react in about 10^3.0 s, so a longer dose or a slightly lower barrier would leave some of it.", "without the inhibitor": "By r²SCAN+rVV10, on TiN(100) the precursor binds by 5.3 eV and stays, and is assumed to be taken up at every collision, which is an upper limit, as any barrier on its way in is left out. On SiO₂ the precursor is taken up by reacting (O–H* + MoOF₄ → O–MoOF₃* + HF), at about 10^4 s⁻¹. Its calculated uptake is within tenfold on the two by r²SCAN+rVV10 and optB88-vdW, but at least tenfold faster on TiN(100) by rev-vdW-DF2. It's over 1 s⁻¹ on both by all 3 methods."}}, "run_times": {"about": "Measured hours of all the calculations that this pair draws on, most of which other records share. A card is a GPU.", "programs": ["dft", "dft", "PET-MAD-S 1.6.0", "dft-python", "simple-dftd3 1.7"], "r²SCAN+rVV10": {"core_hours": 1829.0}, "rev-vdW-DF2": {"core_hours": 135.71}, "optB88-vdW": {"core_hours": 172.26}, "HSE06-D3(BJ)": {"core_hours": 0.27, "card_hours": 0.11}, "ωB97M-V": {"core_hours": 0.69, "card_hours": 0.22}, "searches, and other runs": {"core_hours": 694.92, "card_hours": 0.33}}}